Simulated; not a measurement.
{"formula": "LaS", "space_group": "Fm-3m", "property": "relaxed structure and ground state", "method": {"name": "vdW-DF-cx", "program": "VASP 6.6.1", "in_general": "The crystal is relaxed with density functional theory in VASP, a plane-wave PAW code, using vdW-DF-cx, a nonlocal van der Waals functional, with spin. DFT starts from a learned potential's guess (PET-MAD or PET-OMat) where that lies near the starting structure, and from the starting structure too where the guess goes far. A few collinear magnetic orders are tried wherever a moment survives, and the relaxation keeps the starting symmetry unless such an order lowers it. All this is at 0 K, for perfectly ordered crystals, without zero-point energy, spin–orbit coupling or a Hubbard U. VASP gives the energies, forces and stresses, and our own optimiser moves the atoms and the cell, with the stress corrected for the finite cutoff."}, "values": {"volume_Å3_per_atom": 24.63, "density_g_per_cm3": 5.76, "formation_energy_eV_per_atom": -2.281, "band_gap_eV": 0.0, "magnetic_order": "none"}, "structure": {"cell": {"a": 5.819}, "sites": [["La", "4a", 0, 0, 0], ["S", "4b", 0.5, 0.5, 0.5]], "relaxed_in": "vdW-DF-cx", "starting_structure": "a measured one from the Crystallography Open Database", "before_relaxation": {"space_group": "Fm-3m", "cell": {"a": 5.854}, "sites": [["La", "4a", 0, 0, 0], ["S", "4b", 0.5, 0.5, 0.5]]}}, "measured": ["Measured at an unlisted temperature: a = 5.854 Å (High Temperature Science 2, 398, 1970; COD 1539531). The relaxed volume is 1.8% smaller."], "notes_on_the_results": {"notes": ["Relaxed LaS: space group Fm-3m, 2 atoms in the primitive cell, 24.63 Å³ per atom, 5.76 g/cm³", "Neighbours: La has 6 S at 2.91 Å [LaS₆ octahedron]. S has 6 La at 2.91 Å.", "Formation energy: −2.281 eV per atom, from double hcp La (space group P6_3/mmc) and orthorhombic S₈ (space group Fddd).", "Magnetism: no moments. No lower state came from starting with parallel spins. The first, coarse run had moments, which died in the relaxation.", "Band gap (vdW-DF-cx): none, so it is a metal. The density of states at the Fermi level, averaged over about 0.1 eV, is 0.60 per eV per atom."]}, "run_times": {"this_calculation": ["VASP, vdW-DF-cx single point, 3 runs (2 atoms, light settings): from 9 s (9×9×9 k-mesh) to 19 s (9×9×9 k-mesh, spin-polarised) on 16 vCPUs (AMD EPYC), summing to 39 s.", "The learned potential PET-OMat, finite-difference Hessian to precondition DFT's relaxation, 3 runs (2 atoms): 7 to 11 s each on 4 vCPUs (AMD EPYC), summing to 26 s.", "VASP, vdW-DF-cx relaxation, 3 runs (2 atoms): from 51 s (13×13×13 k-mesh, 3 steps) to 97 s (1,024 k-points, spin-polarised, 4 steps) on 16 vCPUs (AMD EPYC), summing to 4.0 min.", "VASP, vdW-DF-cx single point with band energies (2 atoms, 1,024 k-points, bands at 96 k-points): 42 s on 16 vCPUs (AMD EPYC).", "Together these used 88 vCPU-minutes."]}}